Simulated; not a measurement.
{"series": "Wet etching by water, with 4 further water molecules: Si(GeH₃)–GeH₃, with H or OH on the centre", "what_changes": "the number of OH groups on the centre", "about": "These values are gathered from the members' own records, and the series may have further members that aren't given here. A pair of members is compared in the methods that have both. The methods disagree on it if two put it in opposite orders, each by more than any stated margin, and it's otherwise too close to tell if one is within that margin. Signs are counted likewise. A percentage is null where the mean size is within the margin. Agreement between methods doesn't show that they're right.", "quantities": [{"quantity": "the free-energy barrier at 25 °C, in kJ/mol, as the largest rise from the separate reactants, their complex or an intermediate", "methods_and_checks": ["Each cluster is a free molecule, whose name gives the bond that breaks after a dash, or as atoms 1 and 2 of its SMILES, and one step's rate isn't a film's etch rate. The functionals' values are def2-TZVPD single points by PySCF 2.15.1, in SMD water unless another continuum is named, on B3LYP-D4's structures, which a learned potential proposed, and with B3LYP-D4's vibrations. Any CCSD(T) is Psi4 1.11's DLPNO, with MP2's correction to the basis limit and ωB97M-V's solvation. The separate reactants are the cluster alone, and the etchant with its waters, each at 1 mol/L but for water, which is pure. Every method's barrier is along the path whose top is the lowest found by ωB97M-V, though it may start from a minimum beside that path, and every method's highest free energy is on that same path, which needn't be the lowest by the other methods. These calculations missed their check against measurements. ωB97M-V's barriers are 13 kJ/mol (17%) off on average for molecules in water, and order 49 of 53 clearly different pairs rightly, but its differences are about as far off as the measured ones are large. Against films' etch rates it's 27 kJ/mol (30%) off for Si, Ge and their compounds, and 44 (54%) too low for metals' oxides. It orders only 24 of 35 clear pairs of films rightly, and wrongly makes nitride faster than silica in dilute HF, and Ge slower than Si in H₂O₂."], "members": [{"member": "SiH₂(GeH₃)–GeH₃", "note": "Direct.", "ωB97M-V": 119.2, "PBE0-D3(BJ)": 123.9, "r²SCAN-D4": 115.8, "LC-ωPBE-D3(BJ)": 138.0, "ωB97M-V in C-PCM": 130.6}, {"member": "Si(GeH₃)(OH)₂–GeH₃", "note": "Associative.", "ωB97M-V": 69.4, "PBE0-D3(BJ)": 67.1, "r²SCAN-D4": 57.3, "LC-ωPBE-D3(BJ)": 85.5, "ωB97M-V in C-PCM": 74.6}], "agreement": {"margin": 4.0, "all methods": {"on_each_member's_sign": {"agree": 2, "disagree": 0}, "on_each_pair's_order": {"agree": 1, "disagree": 0}}, "PBE0-D3(BJ) against ωB97M-V": {"on_each_member's_sign": {"agree": 2, "disagree": 0}, "on_each_pair's_order": {"agree": 1, "disagree": 0}, "mean_difference": 1.2, "mean_absolute_difference_as_percent_of_the_mean_size": 3.7, "mean_absolute_difference_in_changes_between_members_as_percent_of_their_mean_size": 14.1}, "r²SCAN-D4 against ωB97M-V": {"on_each_member's_sign": {"agree": 2, "disagree": 0}, "on_each_pair's_order": {"agree": 1, "disagree": 0}, "mean_difference": -7.75, "mean_absolute_difference_as_percent_of_the_mean_size": 8.2, "mean_absolute_difference_in_changes_between_members_as_percent_of_their_mean_size": 17.5}, "LC-ωPBE-D3(BJ) against ωB97M-V": {"on_each_member's_sign": {"agree": 2, "disagree": 0}, "on_each_pair's_order": {"agree": 1, "disagree": 0}, "mean_difference": 17.4, "mean_absolute_difference_as_percent_of_the_mean_size": 18.5, "mean_absolute_difference_in_changes_between_members_as_percent_of_their_mean_size": 5.4}, "ωB97M-V in C-PCM against ωB97M-V": {"on_each_member's_sign": {"agree": 2, "disagree": 0}, "on_each_pair's_order": {"agree": 1, "disagree": 0}, "mean_difference": 8.3, "mean_absolute_difference_as_percent_of_the_mean_size": 8.8, "mean_absolute_difference_in_changes_between_members_as_percent_of_their_mean_size": 12.4}}}, {"quantity": "the path's highest free energy above the separate reactants at 25 °C, in kJ/mol", "methods_and_checks": ["Each cluster is a free molecule, whose name gives the bond that breaks after a dash, or as atoms 1 and 2 of its SMILES, and one step's rate isn't a film's etch rate. The functionals' values are def2-TZVPD single points by PySCF 2.15.1, in SMD water unless another continuum is named, on B3LYP-D4's structures, which a learned potential proposed, and with B3LYP-D4's vibrations. Any CCSD(T) is Psi4 1.11's DLPNO, with MP2's correction to the basis limit and ωB97M-V's solvation. The separate reactants are the cluster alone, and the etchant with its waters, each at 1 mol/L but for water, which is pure. Every method's barrier is along the path whose top is the lowest found by ωB97M-V, though it may start from a minimum beside that path, and every method's highest free energy is on that same path, which needn't be the lowest by the other methods. These calculations missed their check against measurements. ωB97M-V's barriers are 13 kJ/mol (17%) off on average for molecules in water, and order 49 of 53 clearly different pairs rightly, but its differences are about as far off as the measured ones are large. Against films' etch rates it's 27 kJ/mol (30%) off for Si, Ge and their compounds, and 44 (54%) too low for metals' oxides. It orders only 24 of 35 clear pairs of films rightly, and wrongly makes nitride faster than silica in dilute HF, and Ge slower than Si in H₂O₂."], "members": [{"member": "SiH₂(GeH₃)–GeH₃", "ωB97M-V": 119.2, "PBE0-D3(BJ)": 123.9, "r²SCAN-D4": 115.8, "LC-ωPBE-D3(BJ)": 138.0, "ωB97M-V in C-PCM": 130.6}, {"member": "Si(GeH₃)(OH)₂–GeH₃", "ωB97M-V": 69.4, "PBE0-D3(BJ)": 67.1, "r²SCAN-D4": 57.3, "LC-ωPBE-D3(BJ)": 85.5, "ωB97M-V in C-PCM": 74.6}], "agreement": {"margin": 4.0, "all methods": {"on_each_member's_sign": {"agree": 2, "disagree": 0}, "on_each_pair's_order": {"agree": 1, "disagree": 0}}, "PBE0-D3(BJ) against ωB97M-V": {"on_each_member's_sign": {"agree": 2, "disagree": 0}, "on_each_pair's_order": {"agree": 1, "disagree": 0}, "mean_difference": 1.2, "mean_absolute_difference_as_percent_of_the_mean_size": 3.7, "mean_absolute_difference_in_changes_between_members_as_percent_of_their_mean_size": 14.1}, "r²SCAN-D4 against ωB97M-V": {"on_each_member's_sign": {"agree": 2, "disagree": 0}, "on_each_pair's_order": {"agree": 1, "disagree": 0}, "mean_difference": -7.75, "mean_absolute_difference_as_percent_of_the_mean_size": 8.2, "mean_absolute_difference_in_changes_between_members_as_percent_of_their_mean_size": 17.5}, "LC-ωPBE-D3(BJ) against ωB97M-V": {"on_each_member's_sign": {"agree": 2, "disagree": 0}, "on_each_pair's_order": {"agree": 1, "disagree": 0}, "mean_difference": 17.4, "mean_absolute_difference_as_percent_of_the_mean_size": 18.5, "mean_absolute_difference_in_changes_between_members_as_percent_of_their_mean_size": 5.4}, "ωB97M-V in C-PCM against ωB97M-V": {"on_each_member's_sign": {"agree": 2, "disagree": 0}, "on_each_pair's_order": {"agree": 1, "disagree": 0}, "mean_difference": 8.3, "mean_absolute_difference_as_percent_of_the_mean_size": 8.8, "mean_absolute_difference_in_changes_between_members_as_percent_of_their_mean_size": 12.4}}}, {"quantity": "the free energy of the whole reaction with the neutral reagent, between separate molecules with no explicit water at 25 °C, in kJ/mol", "methods_and_checks": ["Each cluster is a free molecule, whose name gives the bond that breaks after a dash, or as atoms 1 and 2 of its SMILES, and one step's rate isn't a film's etch rate. The functionals' values are def2-TZVPD single points by PySCF 2.15.1, in SMD water unless another continuum is named, on B3LYP-D4's structures, which a learned potential proposed, and with B3LYP-D4's vibrations. Any CCSD(T) is Psi4 1.11's DLPNO, with MP2's correction to the basis limit and ωB97M-V's solvation. The separate reactants are the cluster alone, and the etchant with its waters, each at 1 mol/L but for water, which is pure.", "Against eight measured equilibria, ωB97M-V's net reactions are 28 kJ/mol (109%) too favourable for the four in which HF replaces a borate's OH, and 6 (47%) off on average for the rest."], "members": [{"member": "SiH₂(GeH₃)–GeH₃", "ωB97M-V": -59.7, "PBE0-D3(BJ)": -43.1, "r²SCAN-D4": -55.2, "LC-ωPBE-D3(BJ)": -50.8, "CCSD(T)": -54.7, "ωB97M-V in C-PCM": -63.8}, {"member": "Si(GeH₃)(OH)₂–GeH₃", "ωB97M-V": -110.1, "PBE0-D3(BJ)": -94.5, "r²SCAN-D4": -108.8, "LC-ωPBE-D3(BJ)": -100.9, "CCSD(T)": -106.2, "ωB97M-V in C-PCM": -114.1}], "agreement": {"margin": 4.0, "all methods": {"on_each_member's_sign": {"agree": 2, "disagree": 0}, "on_each_pair's_order": {"agree": 1, "disagree": 0}}, "PBE0-D3(BJ) against ωB97M-V": {"on_each_member's_sign": {"agree": 2, "disagree": 0}, "on_each_pair's_order": {"agree": 1, "disagree": 0}, "mean_difference": 16.1, "mean_absolute_difference_as_percent_of_the_mean_size": 19.0, "mean_absolute_difference_in_changes_between_members_as_percent_of_their_mean_size": 2.0}, "r²SCAN-D4 against ωB97M-V": {"on_each_member's_sign": {"agree": 2, "disagree": 0}, "on_each_pair's_order": {"agree": 1, "disagree": 0}, "mean_difference": 2.9, "mean_absolute_difference_as_percent_of_the_mean_size": 3.4, "mean_absolute_difference_in_changes_between_members_as_percent_of_their_mean_size": 6.3}, "LC-ωPBE-D3(BJ) against ωB97M-V": {"on_each_member's_sign": {"agree": 2, "disagree": 0}, "on_each_pair's_order": {"agree": 1, "disagree": 0}, "mean_difference": 9.05, "mean_absolute_difference_as_percent_of_the_mean_size": 10.7, "mean_absolute_difference_in_changes_between_members_as_percent_of_their_mean_size": 0.6}, "CCSD(T) against ωB97M-V": {"on_each_member's_sign": {"agree": 2, "disagree": 0}, "on_each_pair's_order": {"agree": 1, "disagree": 0}, "mean_difference": 4.45, "mean_absolute_difference_as_percent_of_the_mean_size": 5.2, "mean_absolute_difference_in_changes_between_members_as_percent_of_their_mean_size": 2.2}, "ωB97M-V in C-PCM against ωB97M-V": {"on_each_member's_sign": {"agree": 2, "disagree": 0}, "on_each_pair's_order": {"agree": 1, "disagree": 0}, "mean_difference": -4.05, "mean_absolute_difference_as_percent_of_the_mean_size": 4.8, "mean_absolute_difference_in_changes_between_members_as_percent_of_their_mean_size": 0.2}}}]}